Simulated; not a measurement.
{"formula": "RaMnO2Br", "space_group": "Cmcm", "property": "magnetic ground state among collinear orders", "method": {"name": "r²SCAN+U (U = 1.7 eV on Mn)", "program": "dft", "known_error": "On oxides and halides with a U in our tests, it told rightly whether a magnet has a net moment or is an antiferromagnet in 158 of 184, missed measured ordered moments by 0.3 μB on average, and gave an order to 10 of 11 that really have none."}, "notes": ["The moments are spins alone, and a site's is that within a sphere whose radius is about 0.4 of its atom's shortest bond.", "The values with spin–orbit coupling rest on a further run, with no atom moved and the spins started along c. All the others leave it out.", "Nearly all the compounds of Ra from which the hull is built are copies of like elements' compounds, so a missing competing phase is likelier than usual.", "In our tests on oxides, the gap in r²SCAN with a U missed measured ones by 0.5 eV on average, and was about as often too wide as too narrow."], "caution": "Some of these results are doubtful; see the notes after them.", "values": {"magnetic_order": "antiferromagnetic", "kind_of_order_is_decided_in_this_method": true, "net_moment_μB_per_formula_unit": 0.0, "site_moments_μB": {"Mn": [3.23, -3.23]}, "with_spin_orbit": {"sizes_of_spin_moments_μB": {"Mn": 3.23}}, "without_it_on_the_same_k_points": {"sizes_of_spin_moments_μB": {"Mn": 3.23}}, "list_of_orders": [{"order": "spins opposed in all of the Mn–Mn pairs at 2.79 Å, all at 6.14 Å and half at 7.56 Å", "energy_meV_per_magnetic_atom": -40}, {"order": "the ground state's order (spins opposed in all of the Mn–Mn pairs at 2.79 Å, none at 6.14 Å and none at 7.56 Å)", "energy_meV_per_magnetic_atom": -40}, {"order": "spins opposed in all of the Mn–Mn pairs at 2.79 Å, none at 6.14 Å and all at 7.56 Å", "energy_meV_per_magnetic_atom": -40}, {"order": "spins opposed in half of the Mn–Mn pairs at 2.79 Å, all at 6.14 Å and half at 7.56 Å", "energy_meV_per_magnetic_atom": -22}, {"order": "parallel spins", "energy_meV_per_magnetic_atom": 0}]}, "structure": {"cell": {"a": 6.149, "b": 13.835, "c": 5.544}, "sites": [["Ra", "4c", 0, 0.1188, 0.25], ["Mn", "4c", 0, 0.4956, 0.25], ["O", "8e", 0.2908, 0, 0], ["Br", "4c", 0, 0.7323, 0.25]], "relaxed_in": "r²SCAN+U (U = 1.7 eV on Mn)", "starting_structure": "a guess, made by putting other elements into another crystal's structure, with its cell estimated from like compounds, by learned potentials and a fit to DFT's volumes"}, "ground_state": {"method": "r²SCAN+U", "program": "dft", "energy_above_hull_meV_per_atom": 0}, "notes_on_the_results": {"notes": ["By their coarse meshes of k-points, the list's energies can be several meV off.", "Spins are opposed in all of the Mn–Mn pairs at 2.77 Å. The spins form alternating (001) layers, 2.8 Å apart.", "This is the lowest state found from 14 collinear starts. The list's distances and energies, per Mn, are from rougher runs with fewer k-points, on the structure relaxed from parallel spins. With the two compared states relaxed and with the full k-points, this state lies 40 meV per Mn below parallel spins. The order that is lowest in the list has no final run to set against this one, so the pattern of the opposed spins is in doubt. The list leaves out further states, from −22 up.", "The electrons with a U may settle in several states, and this is the lowest that a search found in this cell."]}}